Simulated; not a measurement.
{"formula": "WCr3", "space_group": "P4/mmm", "property": "relaxed structure and formation energy", "method": {"name": "r²SCAN", "program": "dft", "known_error": "On magnetic metals in our tests, it missed measured formation enthalpies by 0.08 eV per atom and volumes by 2% on average. Its competing phases and elements may have used any of our builds. Put on one zero, their energies agreed within 0.13 meV per atom in nine of ten, but about one magnetic run in fifty ended in another state."}, "notes": ["A learned potential took the relaxation's first steps, and DFT finished it. No distortion of lower symmetry was looked for, except any that an order of spins or orbitals brings, so the crystal may be unstable against one.", "The values with spin–orbit coupling rest on a further run, with no atom moved and the spins started along c. All the others leave it out.", "The hull is built from a list of measured and predicted phases of these elements, in the same method. Most of those were relaxed by a learned potential and then loosely by DFT, which in a few left the potential's cell as it was.", "In our tests the cohesive energies of 22 transition metals missed by 0.4 eV per atom on average, and a compound carries its elements' errors in proportion.", "The states at the Fermi level are averaged over about 0.1 eV.", "A label such as Cr1 counts that element's sites, in the structure's order.", "The formation energy is relative to bcc W and antiferromagnetic bcc Cr.", "Our list of phases has no other structure of this formula, so none was compared.", "r²SCAN puts the magnetic metals Cr, Fe and Co too low in energy beside many of their compounds, so one that has been made can seem unstable, most of all where that element is among its competing phases. In our tests, the formation energies of CoSb, Co₂P, Zr₂Co, HfCo₂, FeGe, FeSi and Cr₃Si lay about 0.1 to 0.2 eV per atom above measured ones, but those of Pt's alloys with Cr or Fe (CrPt₃, FePt, FePt₃ and Fe₃Pt) lay about as far below.", "r²SCAN can give a metal moments that are too large, or that the real one lacks, and can choose the wrong order."], "structure": {"cell": {"a": 4.226, "c": 2.989}, "sites": [["W", "1a", 0, 0, 0], ["Cr", "1c", 0.5, 0.5, 0], ["Cr", "2e", 0, 0.5, 0.5]], "relaxed_in": "r²SCAN", "before_relaxation": {"source": "a calculated one from the Alexandria database", "space_group": "P4/mmm", "cell": {"a": 4.176, "c": 2.972}, "sites": [["W", "1a", 0, 0, 0], ["Cr", "1c", 0.5, 0.5, 0], ["Cr", "2e", 0, 0.5, 0.5]]}}, "values": {"formation_energy_eV_per_atom": 0.136, "energy_above_hull_meV_per_atom": 136, "cohesive_energy_eV_per_atom": 4.47, "band_gap_eV": 0.0, "states_at_fermi_level_per_eV_per_atom": 0.2, "unenhanced_sommerfeld_coefficient_mJ_per_K2_per_mol_of_atoms": 0.48, "density_g_per_cm3": 10.57, "volume_Å3_per_atom": 13.35, "magnetic_order": "ferrimagnetic", "kind_of_order_is_decided_in_this_method": true, "net_moment_μB_per_formula_unit": 0.11, "formation_energy_with_spin_orbit_eV_per_atom": 0.141, "band_gap_with_spin_orbit_eV": 0.0, "states_at_fermi_level_with_spin_orbit_per_eV_per_atom": 0.2, "dimensions_of_bonding": 3, "is_polar": false, "nearest_neighbours_Å": {"Cr–Cr": 2.59, "W–Cr": 2.59}, "neighbours": {"W": "12 Cr (8 at 2.59 and 4 at 2.99 Å) and 2 W at 2.99 Å", "Cr1": "10 Cr (8 at 2.59 and 2 at 2.99 Å) and 4 W at 2.99 Å", "Cr2": "4 W at 2.59 Å and 10 Cr (4 at 2.59 and 6 at 2.99 Å)"}, "lowest_mixture_of_other_formulas": [{"formula": "Cr", "share_of_atoms": 0.75}, {"formula": "W", "share_of_atoms": 0.25}], "energy_above_that_mixture_meV_per_atom": 136}, "notes_on_the_results": {"notes": ["Its electrons could fill whole bands, but these overlap the next by at least 1.61 eV."]}, "run_times": {"relaxation_and_ground_state": ["The learned potential PET-OMat, first guess at the structure, which DFT may not use (4 atoms): 9 s on 4 vCPUs (AMD EPYC).", "r²SCAN single point, 10 runs (spin-polarised): from 18 s (4 atoms, 160 k-points) to 6.6 min (8 atoms, 256 k-points, light settings) on 4 vCPUs (Intel Xeon), summing to 19 min.", "r²SCAN relaxation, 4 runs (4 atoms, 6 steps): from 12 s (784 k-points) to 22 s (784 k-points, spin-polarised) on 4 vCPUs (Intel Xeon), summing to 67 s.", "r²SCAN relaxation, 3 runs (4 atoms, 6 steps): from 15 s (4,096 k-points) to 28 s (3,872 k-points, spin-polarised) on 16 vCPUs (Intel Xeon), summing to 69 s.", "r²SCAN single point, 14 runs (light settings): from 8 s (4 atoms, 576 k-points) to 60 s (8 atoms, 288 k-points, spin-polarised) on 4 vCPUs (Intel Xeon), summing to 7.4 min.", "r²SCAN single point with band energies (4 atoms, 3,872 k-points, bands at 354 k-points, spin-polarised): 11 s on 16 vCPUs (Intel Xeon).", "r²SCAN single point with density of states (4 atoms, 2,662 k-points, spin-polarised): 58 s on 4 vCPUs (Intel Xeon).", "r²SCAN+SOC single point with density of states (4 atoms, 2,662 k-points): 19 s on 16 vCPUs (Intel Xeon).", "Together these used 2.4 vCPU-hours."]}}